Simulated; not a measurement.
{"formula": "Sr2IrGe", "space_group": "Amm2", "property": "relaxed structure and formation energy", "method": {"name": "r²SCAN", "program": "our DFT code", "known_error": "On alloys and other crystals with few anions or none in our tests, it missed measured formation enthalpies by 0.05 eV per atom and volumes by 1.5% on average. Its competing phases and elements may have used any of our builds. Put on one zero, their energies agreed within 0.13 meV per atom in nine of ten, but about one magnetic run in fifty ended in another state."}, "notes": ["A learned potential took the relaxation's first steps, and DFT finished it. No distortion of lower symmetry was looked for, except any that an order of spins or orbitals brings, so the crystal may be unstable against one.", "The values with spin–orbit coupling rest on a further run, with no atom moved. All the others leave it out. In our tests on six compounds, our DFT code and VASP differed by 0.01 eV per atom on average in the coupling's effect on the formation energy.", "The hull is built from a list of measured and predicted phases of these elements, in the same method. Most of those were relaxed by a learned potential and then loosely by DFT, which in a few left the potential's cell as it was.", "In our tests the cohesive energies of 22 transition metals missed by 0.4 eV per atom on average, and a compound carries its elements' errors in proportion.", "The states at the Fermi level are averaged over about 0.1 eV.", "A label such as Sr1 counts that element's sites, in the structure's order.", "The formation energy is relative to fcc Sr (ferromagnetic in r²SCAN, unlike the real metal; the moments lower that metal by about 8 meV per Sr atom), fcc Ir and diamond Ge."], "caution": "Some of these results are doubtful; see the notes after them.", "values": {"formation_energy_eV_per_atom": -0.543, "energy_above_hull_meV_per_atom": 51, "cohesive_energy_eV_per_atom": 4.19, "band_gap_eV": 0.0, "states_at_fermi_level_per_eV_per_atom": 0.48, "unenhanced_sommerfeld_coefficient_mJ_per_K2_per_mol_of_atoms": 1.12, "density_g_per_cm3": 6.5, "volume_Å3_per_atom": 28.11, "magnetic_order": "none", "formation_energy_with_spin_orbit_eV_per_atom": -0.529, "band_gap_with_spin_orbit_eV": 0.0, "states_at_fermi_level_with_spin_orbit_per_eV_per_atom": 0.5, "dimensions_of_bonding": 3, "is_polar": true, "nearest_neighbours_Å": {"Ir–Ge": 2.41, "Sr–Ge": 3.18, "Sr–Ir": 3.19}, "neighbours": {"Sr1": "3 Ir (2 at 3.19 and 1 at 3.32 Å), 4 Ge at 3.39 Å and 6 Sr (2 at 3.81 and 4 at 3.96 Å)", "Sr2": "3 Ge (2 at 3.18 and 1 at 3.33 Å), 4 Ir at 3.39 Å and 6 Sr (2 at 3.81 and 4 at 3.96 Å)", "Ir": "2 Ge at 2.41 Å (128° apart) and 7 Sr (2 at 3.19, 1 at 3.32 and 4 at 3.39 Å)", "Ge": "2 Ir at 2.41 Å (128° apart) and 7 Sr (2 at 3.18, 1 at 3.33 and 4 at 3.39 Å)"}, "lowest_mixture_of_other_formulas": [{"formula": "Sr2Ir2Ge", "space_group": "C2/c", "share_of_atoms": 0.625, "formation_energy_eV_per_atom": -0.561, "structure_is_from": "OQMD"}, {"formula": "Sr2Ge", "space_group": "Pnma", "share_of_atoms": 0.375, "formation_energy_eV_per_atom": -0.649, "structure_is_from": "the Materials Project"}], "energy_above_that_mixture_meV_per_atom": 51}, "structure": {"cell": {"a": 4.335, "b": 4.786, "c": 10.839}, "sites": [["Sr", "2a", 0, 0, 0], ["Sr", "2b", 0.5, 0, 0.2889], ["Ir", "2a", 0, 0, 0.694], ["Ge", "2b", 0.5, 0, 0.5963]], "relaxed_in": "r²SCAN", "before_relaxation": {"source": "a calculated one from the Open Quantum Materials Database", "space_group": "Amm2", "cell": {"a": 4.334, "b": 4.777, "c": 10.961}, "sites": [["Sr", "2a", 0, 0, 0], ["Sr", "2b", 0.5, 0, 0.2889], ["Ir", "2a", 0, 0, 0.6973], ["Ge", "2b", 0.5, 0, 0.5952]]}}, "notes_on_the_results": {"notes": ["Another structure of this formula, one from Alexandria in space group R3m, lies 6 meV per atom below the crystal. That structure has a formation energy of −0.549 eV per atom and 33.3 Å³ per atom, and is listed with 4 atoms in its primitive cell. On its own mesh of k-points, that structure's gap is zero in r²SCAN.", "No lower state came from starting with parallel or opposed spins."]}, "run_times": {"relaxation_and_ground_state": ["The learned potential PET-MAD, first guess at the structure, which DFT may not use (4 atoms): 9 s on 4 vCPUs (AMD EPYC).", "Our DFT code, r²SCAN single point, 8 runs: from 7 s (4 atoms, 320 k-points, light settings) to 17 s (8 atoms, 160 k-points, spin-polarised, light settings) on 4 vCPUs (AMD EPYC), summing to 91 s.", "Our DFT code, r²SCAN single point, 2 runs (8 atoms, spin-polarised, light settings): 6 s (168 k-points) and 8 s (192 k-points) on 16 vCPUs (AMD EPYC).", "Our DFT code, r²SCAN relaxation (4 atoms, 336 k-points, 5 steps): 19 s on 4 vCPUs (AMD EPYC).", "Our DFT code, r²SCAN relaxation (4 atoms, 1,872 k-points, 6 steps): 30 s on 16 vCPUs (AMD EPYC).", "Our DFT code, r²SCAN single point with band energies (4 atoms, 420 k-points, bands at 304 k-points): 21 s on 4 vCPUs (AMD EPYC).", "Our DFT code, r²SCAN single point with density of states (4 atoms, 1,296 k-points): 26 s on 4 vCPUs (AMD EPYC).", "Our DFT code, r²SCAN+SOC single point with density of states (4 atoms, 1,296 k-points): 29 s on 16 vCPUs (AMD EPYC).", "Together these used 31 vCPU-minutes."]}}